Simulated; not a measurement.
{"formula": "LiTlMoCl6", "space_group": "C2", "property": "magnetic ground state among collinear orders", "method": {"name": "r²SCAN+U+rVV10 (U = 2.7 eV on Mo)", "program": "dft", "known_error": "On oxides and halides with a U in our tests, it told rightly whether a magnet has a net moment or is an antiferromagnet in 158 of 184, missed measured ordered moments by 0.3 μB on average, and gave an order to 10 of 11 that really have none. Its competing phases and elements may have used any of our builds. Put on one zero, their energies agreed within 0.13 meV per atom in nine of ten, but about one magnetic run in fifty ended in another state."}, "notes": ["The moments are spins alone, and a site's is that within a sphere whose radius is about 0.4 of its atom's shortest bond. That holds only a third to three quarters of a 4d or 5d ion's spin.", "The values with spin–orbit coupling rest on a further run, with no atom moved and the spins started along c. All the others leave it out.", "With a U, an order of the d orbitals can distort a crystal far more than it really does."], "caution": "Some of these results are doubtful; see the notes after them.", "values": {"magnetic_order": "ferromagnetic", "kind_of_order_is_decided_in_this_method": false, "net_moment_μB_per_formula_unit": 2.0, "magnetisation_T": 0.096, "site_moments_μB": {"Mo": 1.46}, "with_spin_orbit": {"sizes_of_spin_moments_μB": {"Mo": 1.45}, "net_spin_moment_μB_per_formula_unit": 2.0}, "without_it_on_the_same_k_points": {"sizes_of_spin_moments_μB": {"Mo": 1.46}, "net_spin_moment_μB_per_formula_unit": 2.0}, "list_of_orders": [{"order": "parallel spins", "energy_meV_per_magnetic_atom": 0}, {"order": "spins opposed in none of the Mo–Mo pairs at 6.41 Å and all at 6.74 Å", "energy_meV_per_magnetic_atom": 0.6}, {"order": "spins opposed in all of the Mo–Mo pairs at 6.41 Å and all at 6.74 Å", "energy_meV_per_magnetic_atom": 1.0}, {"order": "spins opposed in half of the Mo–Mo pairs at 6.41 Å and none at 6.74 Å", "energy_meV_per_magnetic_atom": 1.5}]}, "structure": {"cell": {"a": 6.485, "b": 11.06, "c": 6.738, "beta": 91.35}, "sites": [["Li", "2a", 0, 0, 0], ["Tl", "2b", 0, 0.324, 0.5], ["Mo", "2a", 0, 0.6593, 0], ["Cl", "4c", 0.1279, 0.8231, 0.2048], ["Cl", "4c", 0.179, 0.5218, 0.2102], ["Cl", "4c", 0.1986, 0.1472, 0.2072]], "relaxed_in": "r²SCAN+U+rVV10 (U = 2.7 eV on Mo)", "starting_structure": "a calculated one from the Alexandria database"}, "ground_state": {"method": "r²SCAN+U+rVV10", "program": "dft", "energy_above_hull_meV_per_atom": 65}, "notes_on_the_results": {"notes": ["By their coarse meshes of k-points, the list's energies can be several meV off.", "The crystal's relaxation began in space group P312 with 9 atoms in the primitive cell, and didn't keep that symmetry.", "The magnetic order is undecided, since the lowest states are too close to rank with confidence. One of them has opposed spins and no net moment, and the values are for another.", "This is the lowest state found from seven collinear starts. The list's distances and energies, per Mo, are from rougher runs with fewer k-points, on the structure relaxed from parallel spins. With the full k-points, and relaxed only where that promised a gain, the best other state lies 0.6 meV per Mo higher. The gap depends on the order: in r²SCAN+U+rVV10 and on the same k-points, another state, with opposed spins and no net moment, has a gap that is 0.23 eV wider. The list leaves out further states, from +1.7 up.", "The electrons with a U may settle in several states, and this is the lowest that a search found in this cell. The orbitals with a U have less symmetry than the starting structure, and the atoms were free to follow. A run that starts from free atoms' orbitals, with high parallel spins, ends instead in a metal. That lies 26 meV per atom above the lowest state that a search of the orbitals finds, with both on a starting guess that a learned potential had relaxed and DFT hadn't.", "The gap in r²SCAN+U+rVV10 may be too narrow, but a U on Mo or W can also open a gap in a crystal that is really a metal."]}}